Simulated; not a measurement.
{"formula": "LaAgZn2", "space_group": "Cmcm", "property": "optical response and colour of a metal", "method": {"name": "r²SCAN", "program": "dft", "known_error": "In our tests on 21 metals, its reflectance near 633 nm missed the measured one by 4 percentage points in the median, but by 19 to 28 in copper, TiN and AuAl₂, and in an earlier test by 38 in VN."}, "notes": ["The spectrum is that of independent particles, without local fields or spin–orbit coupling. The free electrons' damping isn't calculated, but taken as 0.1 eV. The transitions between bands are smeared by 0.1 eV, and their lifetimes, which would smooth peaks and dips, are left out.", "A reflectance is a flat surface's at normal incidence, and the colour is that of its mirror reflection in daylight. They and ε are means over polarisations. The film is free-standing and has that mean ε, and the sunlight is AM1.5G. The sphere is far smaller than the wavelength, and a value for a range is a mean over photon energy.", "r²SCAN puts the filled d bands of Ag too high, so any transitions from them begin too low, in a true metal by some tenths of an eV. r²SCAN misplaces the f levels of La, so the transitions from or to them are unreliable.", "The lowest plasmon is taken as the first energy at which ε₁ rises through zero with an ε₂ under 2, or under 5 if that zero is sharp. The strongest peak of energy loss can lie far higher. Over 8 eV ε₁ often grazes zero, so the plasmon can be many eV wide, and another zero could have counted. Its energy hasn't been tested against measurement."], "caution": "The crystal's structure or ground state is in some doubt; see the notes after the results.", "structure": {"cell": {"a": 4.736, "b": 10.301, "c": 6.837}, "sites": [["La", "4c", 0, 0.0972, 0.25], ["Ag", "4c", 0, 0.7982, 0.25], ["Zn", "8f", 0, 0.3811, 0.0655]], "relaxed_in": "r²SCAN", "starting_structure": "a calculated one from the Alexandria database"}, "values": {"unscreened_plasma_energy_of_free_electrons_eV": 3.82, "least_unscreened_plasma_energy_over_polarisations_eV": 3.42, "polarisation_of_plasmon_and_onset": "along a", "lowest_plasmon_eV": 11.79, "interband_onset_eV": null, "reflectance_percent": {"450 nm": 54, "550 nm": 63, "633 nm": 63, "650 nm": 62}, "permittivity_at_633_nm": {"ε1": -9.4, "ε2": 22}, "interband_ε2": {"0.5 eV": 89, "0.75 eV": 56, "1 eV": 42, "1.25 eV": 27, "1.5 eV": 22, "2 eV": 21, "3 eV": 9.3, "5 eV": 5.4}, "plasmonic_quality_−ε1/ε2_at_633_nm": 0.43, "colour_CIELAB": {"L*": 83, "a*": -2, "b*": 8, "C*": 8}, "sunlight_absorbed_by_an_opaque_piece_percent": 36, "daylight_through_a_10_nm_film_percent": 26, "width_of_hyperbolic_range_eV": 0.0, "absorption_of_a_small_sphere_in_water_um2_per_um3": {"400 to 700 nm": 21, "700 to 1350 nm": 5.2}, "mean_interband_ε2_from_800_to_2500_nm": 44}, "ground_state": {"method": "r²SCAN", "program": "dft", "energy_above_hull_meV_per_atom": 18, "magnetic_order": "none"}, "notes_on_the_results": {"notes": ["The free electrons' plasma energy is 3.82 eV (4.0 along a, 3.4 along b and 4.0 along c). The plasmon is given for light polarised along a, where the crystal conducts best. That polarisation's ε₁ first rises through zero at 3.91 eV, but with an ε₂ of 6.8 that is too damped to count as a plasmon. The lowest zero that is sharp, or has little loss, is the plasmon at 11.79 eV.", "Up to 8 eV, the mean ε₂ of the transitions between bands has a local peak of 6.8 at 5.4 eV. For light polarised along a, the ε₂ of the transitions between bands is already over 1 at 0.3 eV, the lowest energy that is looked at, so no onset is given. A clear window, in which it stays under 1 just above the plasmon, is looked for only where the plasmon lies under 5 eV.", "At 633 nm, by axis, ε is −5.6 + 16i along a, −17 + 30i along b and −5.9 + 20i along c. Depending on the polarisation, it reflects 58% along a, 71% along b and 60% along c, a contrast of 13 points.", "Between 0.5 and 5 eV, a small sphere of it in water absorbs with its most prominent peak at 4.68 eV, where its cross-section for each volume is 92 μm² per μm³ and ε is −2.3 + 3.7i for the polarisation that absorbs most. The sphere's plasmon needs ε₁ near −3.5 and a small ε₂.", "From 4.82 eV to 5.25 eV, ε₁ is negative for one polarisation and positive for another, and that is the widest of several such stretches. But to count as hyperbolic it has to be larger in size than ε₂ in both, and no such range is 0.05 eV wide. Within that stretch it comes nearest at 5.00 eV, where ε is −1.4 + 6.2i along a, −0.32 + 4.3i along b and 1.1 + 5.7i along c.", "The remaining notes are on the crystal's structure and ground state.", "Another structure of this formula, one built by analogy with a form of PrAgZn₂, in space group Pnma, lies 8 meV per atom below the crystal."]}, "run_times": {"this_property": ["r²SCAN single point with independent-particle optics (8 atoms, 480 k-points, 240-point k-mesh for the optics, 128 bands, k·p interpolation between the k-points): 3.5 min on 4 vCPUs (Intel Xeon)."]}}